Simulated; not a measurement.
{"formula": "LiTaO3", "space_group": "P-1", "property": "Seebeck coefficient against doping and temperature", "of": {"carriers": "electrons"}, "method": {"name": "Boltzmann equation at a constant relaxation time, on HSE06's bands with spin–orbit coupling, as our own script fitted them to its levels and r²SCAN's", "program": "The DFT code and BoltzTraP2 26.3.1", "known_error": "In our only tests with gaps over 1 eV in r²SCAN, on three oxides and TiCoSb, whose gaps reach 2.2 eV, it fell short of all 14 measured coefficients, typically by a third."}, "notes": ["BoltzTraP2 interpolated the bands from 437 k-points that symmetry leaves distinct, and misses further points near the edges by about 1 meV.", "Each mass is that of one parabolic band with as many electrons and the same conductivity or Seebeck coefficient.", "The values without an axis are for grains of all orientations side by side. In so low a symmetry the axes are the conductivity's principal ones, which are found anew at each doping and temperature.", "While one sign of carrier conducts, the coefficient depends on how the relaxation time changes with energy, and not on its length. The second set of values has scattering in proportion to the density of states, which in doped crystals missed measurements by more, nearly always falling short, and sometimes had the wrong sign.", "Doping only moves the Fermi level in the static crystal's bands, which is crude at 10²¹ per cm³. Phonon drag and polarons are left out, and whether the crystal can be so doped or so heated isn't calculated.", "The remaining notes are on the crystal's structure and ground state.", "In a wide-gap oxide of Ti, V, Nb, Ta, Mo or W, the gap in r²SCAN is typically 0 to 15% below the measured edge of absorption, by our tests."], "caution": "Some of these results are doubtful; see the notes after them.", "structure": {"cell": {"a": 5.082, "b": 5.159, "c": 5.316, "alpha": 77.25, "beta": 64.97, "gamma": 79.41}, "sites": [["Li", "2i", 0.2043, 0.4563, 0.1637], ["Ta", "2i", 0.3287, 0.0209, 0.8138], ["O", "2i", 0.0268, 0.7714, 0.9433], ["O", "2i", 0.3308, 0.1974, 0.4553], ["O", "2i", 0.4552, 0.7588, 0.1064]], "relaxed_in": "r²SCAN", "starting_structure": "a calculated one from the Alexandria database"}, "values": {"net_doping_per_cm3": [1e+18, 1e+19, 1e+20, 1e+21], "seebeck_coefficient_microvolt_per_K": {"300 K": [-779, -580, -383, -191], "600 K": [-831, -632, -434, -235], "900 K": [-847, -649, -450, -250]}, "seebeck_coefficient_with_scattering_by_density_of_states_microvolt_per_K": {"300 K": [-722, -524, -329, -161], "600 K": [-836, -638, -440, -249], "900 K": [-870, -671, -473, -275]}, "seebeck_coefficient_by_axis_microvolt_per_K": {"best conducting": {"300 K": [-787, -589, -392, -201], "600 K": [-840, -642, -443, -244], "900 K": [-854, -656, -457, -256]}, "second": {"300 K": [-765, -567, -369, -177], "600 K": [-818, -620, -422, -223], "900 K": [-839, -640, -442, -242]}, "third": {"300 K": [-775, -577, -378, -180], "600 K": [-807, -608, -409, -206], "900 K": [-821, -623, -424, -222]}}, "conductivity_over_relaxation_time_1e18_per_ohm_m_s": {"300 K": [0.006, 0.06, 0.6, 5.7], "600 K": [0.0048, 0.048, 0.48, 4.6], "900 K": [0.004, 0.04, 0.4, 3.9]}, "conductivity_over_relaxation_time_by_axis_1e18_per_ohm_m_s": {"best conducting": {"300 K": [0.01, 0.1, 1.0, 9.9], "600 K": [0.0088, 0.088, 0.88, 8.6], "900 K": [0.0078, 0.078, 0.78, 7.6]}, "second": {"300 K": [0.0059, 0.059, 0.58, 5.3], "600 K": [0.0042, 0.042, 0.41, 3.9], "900 K": [0.0033, 0.033, 0.33, 3.2]}, "third": {"300 K": [0.0019, 0.019, 0.19, 1.8], "600 K": [0.0013, 0.013, 0.13, 1.2], "900 K": [0.001, 0.01, 0.1, 0.93]}}, "fermi_level_above_the_conduction_band_bottom_eV": {"300 K": [-0.17, -0.11, -0.05, 0.02], "600 K": [-0.4, -0.28, -0.16, -0.03], "900 K": [-0.63, -0.46, -0.27, -0.09]}, "conductivity_mass_in_electron_masses": {"300 K": [4.7, 4.7, 4.7, 5.0], "600 K": [5.9, 5.9, 5.9, 6.1], "900 K": [7.0, 7.0, 7.0, 7.2]}, "seebeck_mass_in_electron_masses": {"300 K": [9.1, 9.1, 9.1, 8.9], "600 K": [6.8, 6.8, 6.8, 6.4], "900 K": [5.2, 5.2, 5.1, 4.9]}, "highest_power_factor_over_relaxation_time_1e10_W_per_m_K2_s": {"300 K": 21, "600 K": 25, "900 K": 24}, "doping_at_that_power_factor_per_cm3": {"300 K": 1e+21, "600 K": 1e+21, "900 K": 1e+21}, "seebeck_coefficient_at_that_power_factor_microvolt_per_K": {"300 K": -191, "600 K": -235, "900 K": -250}, "gap_of_these_bands_eV": 5.89}, "ground_state": {"method": "r²SCAN", "program": "dft", "energy_above_hull_meV_per_atom": 63, "magnetic_order": "none"}, "notes_on_the_results": {"notes": ["The bands are r²SCAN's, corrected by a fit to HSE06's own levels at 69 k-points. Near the edges the fit misses a point that is left out of it by about 2 meV, on average.", "The bands have a gap of 5.89 eV, against a gap of 4.78 eV in r²SCAN with spin–orbit coupling.", "Within 0.3 eV of their bottom, the conduction bands have minima at a point near k = (−0.23, 0.13, 0.31) (2 valleys) and at the zone-boundary point k = (0.5, 0, 0.5) (one valley, 0.03 eV higher). Here k is in the reciprocal axes of the conventional cell. Valleys with a barrier of under 15 meV between them count as one.", "The highest power factor is sought among the dopings of 10¹⁷ to 10²¹ per cm³ that give the coefficient the carriers' own sign, and leave the Fermi level within 0.5 eV of the gap. At 300, 600 and 900 K it is still rising at one of those limits.", "The remaining notes are on the crystal's structure and ground state.", "The crystal lies 63 meV per atom above another structure of this formula, a measured one (COD 2101846) in space group R3c."]}, "run_times": {"this_property": ["r²SCAN+SOC single point with band energies, 4 runs (10 atoms, 80 k-points): from 6 s (bands at 26 k-points) to 18 s (bands at 154 k-points) on 16 vCPUs (AMD EPYC), summing to 52 s.", "Gaussian-process model of a hybrid's correction to the bands, 3 runs: 3 s each on 4 vCPUs (AMD EPYC), summing to 9 s.", "HSE06+SOC single point with band energies, 2 runs (10 atoms, 48 k-points, light settings): 32 s (bands at 24 k-points) and 36 s (bands at 19 k-points) on 16 vCPUs (AMD EPYC).", "BoltzTraP2, band interpolation and Boltzmann transport (10 atoms, 11 bands, 437 irreducible k-points): 7 s on 4 vCPUs (AMD EPYC).", "BoltzTraP2, band interpolation and search for valleys (10 atoms, 11 bands, 437 irreducible k-points): 3 s on 4 vCPUs (AMD EPYC).", "Together these used 33 vCPU-minutes."]}}